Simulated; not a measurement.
{"formula": "CsW3Cl9", "space_group": "P-3", "property": "magnetic ground state among collinear orders", "method": {"name": "r²SCAN+U+rVV10 (U = 3 eV on W)", "program": "dft", "known_error": "On oxides and halides with a U in our tests, it told rightly whether a magnet has a net moment or is an antiferromagnet in 158 of 184, missed measured ordered moments by 0.3 μB on average, and gave an order to 10 of 11 that really have none. Its competing phases and elements may have used one too. Put on one zero, their energies agreed within 0.13 meV per atom in nine of ten, but about one magnetic run in fifty ended in another state."}, "notes": ["The moments are spins alone, and a site's is that within a sphere whose radius is about 0.4 of its atom's shortest bond. That holds only a third to three quarters of a 4d or 5d ion's spin.", "The values with spin–orbit coupling rest on a further run, with no atom moved and the spins started along c. All the others leave it out.", "The magnetic orders were compared without spin–orbit coupling, which is strong on W, and can change which is lowest."], "caution": "Some of these results are doubtful; see the notes after them.", "values": {"magnetic_order": "ferrimagnetic", "kind_of_order_is_decided_in_this_method": true, "net_moment_μB_per_formula_unit": 0.0, "site_moments_μB": {"W": [1.54, -1.54, 1.45, -1.45]}, "with_spin_orbit": {"sizes_of_spin_moments_μB": {"W": {"from": 1.41, "to": 1.51}}}, "without_it_on_the_same_k_points": {"sizes_of_spin_moments_μB": {"W": 1.51}}, "list_of_orders": [{"order": "the ground state's order (spins opposed in 2/3 of the W–W pairs at 3.10 Å, 1/3 at 4.39 Å, 2/3 at 6.33 Å and 1/3 at 6.35 Å)", "energy_meV_per_magnetic_atom": -359}, {"order": "spins opposed in 2/3 of the W–W pairs at 3.10 Å, none at 4.39 Å, 1/3 at 6.33 Å and 2/3 at 6.35 Å", "energy_meV_per_magnetic_atom": -333}, {"order": "spins opposed in 2/3 of the W–W pairs at 3.10 Å, none at 4.39 Å, 2/3 at 6.33 Å and none at 6.35 Å", "energy_meV_per_magnetic_atom": -333}, {"order": "spins opposed in 2/3 of the W–W pairs at 3.10 Å, none at 4.39 Å, 2/3 at 6.33 Å and 2/3 at 6.35 Å", "energy_meV_per_magnetic_atom": -333}, {"order": "spins opposed in all of the W–W pairs at 3.10 Å, all at 4.39 Å, all at 6.33 Å and all at 6.35 Å (1.2 μB on W)", "energy_meV_per_magnetic_atom": -133}, {"order": "parallel spins (0.6 μB on W)", "energy_meV_per_magnetic_atom": 0}]}, "structure": {"cell": {"a": 9.34, "c": 8.594}, "sites": [["Cs", "2d", "1/3", "2/3", 0.1214], ["W", "6g", 0.0375, 0.2086, 0.6468], ["Cl", "6g", 0.0407, 0.2287, 0.1749], ["Cl", "6g", 0.0767, 0.4359, 0.8091], ["Cl", "6g", 0.1472, 0.7283, 0.4999]], "relaxed_in": "r²SCAN+U+rVV10 (U = 3 eV on W)", "starting_structure": "a calculated one from the Materials Project"}, "ground_state": {"method": "r²SCAN+U+rVV10", "program": "dft", "energy_above_hull_meV_per_atom": 134}, "notes_on_the_results": {"notes": ["By their coarse meshes of k-points, the list's energies can be several meV off.", "The lowest calculated mixture of competing phases rests on the fitted energy of W, with which that metal's compounds are usually off by 0.1 eV for each of its atoms, and seldom by over 0.3. Alloys and other metal-rich compounds of W are left out in r²SCAN+U+rVV10, and one of them might lower the mixture.", "Its opposed W moments are equal, as in an antiferromagnet, and it counts as ferrimagnetic only because the cell that was calculated lacks the symmetry that relates their sites in the structure that is given. Spins are opposed in 2/3 of the W–W pairs at 3.10 Å and in 2/3 at 3.12 Å.", "This is the lowest state found from 26 collinear starts. The list's distances and energies, per W, are from rougher runs with fewer k-points, on one structure close to the final one. With the two compared states relaxed and with the full k-points, this state lies 245 meV per W below parallel spins. The list leaves out further states, from −139 up.", "In its magnetic order, a distortion shifts atoms by up to 0.08 Å, which is averaged out in the structure that is given. Before that averaging, W has 5 Cl at 2.41 to 2.45 Å.", "The electrons with a U may settle in several states, and this is the lowest that a search found in this cell.", "The gap in r²SCAN+U+rVV10 may be too narrow, but a U on Mo or W can also open a gap in a crystal that is really a metal.", "A U works against bonds between atoms of Mo or W, and favours moments in their place: in our tests with r²SCAN, it removed the pairs of MoO₂'s measured structure, and took the real La₂Mo₂O₇ from 9 to 67 meV per atom above the hull. Here such atoms have moments and lie near enough to bond, so those moments, the structure and any gap may be false, and the crystal may seem more stable than it is."]}}